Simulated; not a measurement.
{"material": "amorphous Ga₂O₃", "defect": "N in place of O", "method": "These results are calculated by density functional theory, in the hybrid HSE06 unless a key names another functional. The film is modelled by 6 periodic cells, with no surface, which were chosen from 8 for a low energy and a wide gap. First the learned potential PET-MAD-S 1.6 quenched them from the melt at about 50 K/ps, with springs to keep hot anions from pairing. r²SCAN then aged each by keeping whichever of over 100 local disturbances lowered it, and r²SCAN+rVV10 relaxed it to zero stress. Plain r²SCAN then relaxed its atoms once more. Each site is a random O atom of a cell. The film only relaxes about the defect, and isn't melted or annealed with it, so an impurity that was there during growth may be bonded otherwise. Our plane-wave PAW DFT code relaxed each charge at fixed volume and spin, first in r²SCAN (500 eV) from distorted starts and from the neighbouring charges' structures, and then in HSE06 (450 eV) from the best of those, at the k-point (¼, ¼, ¼), with Γ too for the band edges. Spin–orbit coupling and zero-point motion are left out. Charged cells have Kumagai and Oba's correction, and vertical levels that of Gake et al., both in our own code, with the film's dielectric constants from perturbation theory in r²SCAN, at Γ in one to three of its cells.", "known_error": "In our tests, mostly on vacancies, H and main-group guests in oxides and nitrides, a site's thermodynamic level in HSE06 moved by 0.05 eV in VASP at the same structures (root mean square), by 0.2 in a cell four times as large, and by 0.2 with 60% more starts, which moved a mean of six sites by 0.1. Most hardly moved, and a few by 1 eV or more. Those starts moved HSE06's vertical levels by 0.4 eV, and formation energies in both HSE06 and r²SCAN by 0.2, apart from two sites in Si₃N₄. Where we compared them, HSE06's gaps of such cells lay from about 1.5 eV under measured ones (SiO₂ and AlN) to about 1 over (Nb₂O₅), so whether a level near an edge is in a real film's gap isn't settled.", "check_against_measurements": "In HSE06, eleven vertical levels in amorphous oxides were 0.9 eV from measured absorption, photoemission and detrapping energies (root mean square), which misses our bar of 0.6, though an absorption also has the attraction that these leave out. The error in a change was 1.2 eV, against 2.1 for predicting none. HSE06's thermodynamic levels in two silicate glasses failed against redox potentials in melts: under 80% of pairs were in order, and changes were worse than predicting none. A melt compensates each charge and these cells don't, and the errors follow the defect's charge, by about 1 eV for each unit.", "definitions": "A level is the Fermi level at which two relaxed charges are equal in energy, whatever barrier lies between them. A vertical level keeps the atoms of its first charge, and has no attraction between electron and hole. Each method's edges are its own highest filled and lowest empty levels of the same cell with nothing added. They can be tail states, and they and the film's own traps can lie on the miscoordinated atoms that a fast quench leaves. U is the level at which a charge gains an electron less that at which it loses one. It is given only at sites where every carrier is on or beside the defect, so its mean needn't be the difference of the mean levels. A carrier counts as spread if under about half of it lies in a sphere of 15 atoms' volume. So small a cell can't hold a shallow, hydrogen-like state. A state with no unpaired electron is spin-restricted. Each method has its own state of each charge, which is the lowest that it found, except that one with a spread carrier has to be 0.7 eV lower to count, and one with a carrier trapped elsewhere 0.5 eV. Charges that weren't tried can be lower, as the film itself can trap further carriers. A bond is any contact within 0.45 Å of the covalent radii's sum that no third atom bridges at over 80°. Formation energies have the Fermi level at the method's own valence edge, and exchange atoms with N₂ molecules and O₂ molecules. They leave out what the glass itself gained, where undoing the defect shows a gain.", "charges_tried": ["+1", "0", "−1"], "sites": 6, "levels": [{"charges": "+1/0", "above_valence_edge_in_hse06_ev": {"mean": 1.84, "standard_deviation": 0.77, "sites": 6}, "below_conduction_edge_in_hse06_ev": {"mean": 1.9, "standard_deviation": 0.8, "sites": 6}, "above_valence_edge_by_site_in_hse06_ev": [0.94, 2.57, 2.51, 2.54, 1.21, 1.31], "above_valence_edge_in_r2scan_ev": {"mean": 0.8, "standard_deviation": 0.77, "sites": 6}}, {"charges": "0/−1", "above_valence_edge_in_hse06_ev": {"mean": 1.91, "standard_deviation": 0.28, "sites": 6}, "below_conduction_edge_in_hse06_ev": {"mean": 1.84, "standard_deviation": 0.23, "sites": 6}, "above_valence_edge_by_site_in_hse06_ev": [2.37, 1.65, 2.0, 1.73, 1.69, 2.05], "above_valence_edge_in_r2scan_ev": {"mean": 1.13, "standard_deviation": 0.27, "sites": 6}}, {"charges": "+1/−1", "above_valence_edge_in_hse06_ev": {"mean": 1.88, "standard_deviation": 0.33, "sites": 6}, "below_conduction_edge_in_hse06_ev": {"mean": 1.87, "standard_deviation": 0.35, "sites": 6}, "above_valence_edge_by_site_in_hse06_ev": [1.65, 2.11, 2.25, 2.13, 1.45, 1.68], "above_valence_edge_in_r2scan_ev": {"mean": 0.97, "standard_deviation": 0.35, "sites": 6}}], "vertical_levels": [{"from_charge": "0", "to_charge": "−1", "above_valence_edge_in_hse06_ev": {"mean": 3.48, "standard_deviation": 0.23, "sites": 6}, "below_conduction_edge_in_hse06_ev": {"mean": 0.27, "standard_deviation": 0.23, "sites": 6}, "above_valence_edge_by_site_in_hse06_ev": [3.51, 3.2, 3.82, 3.67, 3.34, 3.33], "notes_on_hse06": ["At 1 of the 6 sites it lies within the conduction band."]}, {"from_charge": "−1", "to_charge": "0", "above_valence_edge_in_hse06_ev": {"mean": 0.81, "standard_deviation": 0.43, "sites": 3}, "below_conduction_edge_in_hse06_ev": {"mean": 2.95, "standard_deviation": 0.36, "sites": 3}, "above_valence_edge_by_site_in_hse06_ev": [1.25, 0.39, null, null, null, 0.79], "notes_on_hse06": ["At 3 of the 6 sites there is no value, as a carrier lay away from the defect, the orbital nearest the gap wasn't the defect's, the changed state wasn't found on it, or a calculation failed. The mean leaves such sites out."]}], "u_by_charge_in_hse06_ev": {"0": {"mean": 0.07, "standard_deviation": 0.95, "sites": 6}}, "states_in_hse06": [{"charge": "+1", "sites_by_where_its_carriers_lie": {"on or beside the defect": 6}, "sites_where_it_is_the_lowest_of_the_charges_tried_somewhere_in_the_gap": 6, "sites_by_unpaired_electrons": {"0": 6}, "sites_with_a_new_bond_between_anions": {"N–O": 6}, "bonds_of_the_added_N": {"Ga": {"mean_number": 3.0, "mean_length_angstrom": 1.98}, "O": {"mean_number": 1.0, "mean_length_angstrom": 1.49}}, "formation_energy_in_hse06_ev": {"mean": 2.89, "standard_deviation": 0.59, "sites": 6}, "formation_energy_in_r2scan_ev": {"mean": 3.85, "standard_deviation": 0.6, "sites": 6}}, {"charge": "0", "sites_by_where_its_carriers_lie": {"on or beside the defect": 6}, "sites_where_it_is_the_lowest_of_the_charges_tried_somewhere_in_the_gap": 3, "sites_by_unpaired_electrons": {"1": 6}, "sites_by_element_with_most_spin": {"N": 6}, "spin_on_the_added_N_where_the_state_has_unpaired_electrons": {"mean": 0.87, "standard_deviation": 0.04, "sites": 6}, "bonds_of_the_added_N": {"Ga": {"mean_number": 3.0, "mean_length_angstrom": 1.92}}, "formation_energy_in_hse06_ev": {"mean": 4.73, "standard_deviation": 0.27, "sites": 6}, "formation_energy_in_r2scan_ev": {"mean": 4.65, "standard_deviation": 0.27, "sites": 6}}, {"charge": "−1", "sites_where_it_is_the_lowest_of_the_charges_tried_somewhere_in_the_gap": 6, "sites_by_unpaired_electrons": {"0": 6}, "bonds_of_the_added_N": {"Ga": {"mean_number": 3.7, "mean_length_angstrom": 1.89}}, "formation_energy_in_hse06_ev": {"mean": 6.65, "standard_deviation": 0.17, "sites": 6}, "formation_energy_in_r2scan_ev": {"mean": 5.78, "standard_deviation": 0.17, "sites": 6}}], "film": {"cells": 6, "atoms_in_a_cell": {"Ga": 42, "O": 63}, "atoms_of_all_its_cells_by_number_of_bonds_in_r2scan": {"Ga": {"4": 111, "5": 120, "6": 21}, "O": {"2": 10, "3": 322, "4": 46}}, "density_in_r2scan_rvv10_g_per_cm3": 5.35, "static_dielectric_constant_in_r2scan": 11.3, "electronic_dielectric_constant_in_r2scan": 3.55, "gap_in_hse06_ev": 3.75, "gap_in_r2scan_ev": 2.55, "cells_found_to_trap_one_hole_stably_with_nothing_added_in_hse06": "6 of 6", "level_of_that_hole_above_valence_edge_in_hse06_ev": {"mean": 0.84, "standard_deviation": 0.19, "sites": 6}, "cells_found_to_trap_one_electron_stably_with_nothing_added_in_hse06": "0 of 6"}, "run_times": ["a batch of r²SCAN relaxations in our DFT code, 77 runs (105 atoms): 14 to 1,012 s each on 16 vCPUs (AMD EPYC, Intel Xeon).", "a batch of r²SCAN single points in our DFT code, 6 runs (105 atoms): 9 to 13 s each on 16 vCPUs (AMD EPYC).", "a batch of HSE06 relaxations in our DFT code, 32 runs (2 to 105 atoms): 13 to 602 s each on 16 vCPUs (AMD EPYC, Intel Xeon).", "a batch of HSE06 single points in our DFT code, 12 runs (105 atoms): 29 to 324 s each on 16 vCPUs (AMD EPYC)."]}